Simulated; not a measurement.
{"property": "migration barrier, by several methods", "host": "SiC", "host_structure": "4H", "defect": "interstitial Ti", "charge": 2, "unpaired_electrons": 2, "definition": "The highest point of the lowest path that was found on which the guest can travel without end in at least one direction, counted from the defect's lowest form (a form is a relaxed local minimum), at a fixed charge and spin. As for diffusion in equilibrium, the path needn't pass through that form, though a guest that starts there has to get out of it first. The guest may take a host atom's site while that atom stays beside it (within 3.3 Å for the lowest form, unless the path has a lower one, and about 4.7 Å on the way, or 0.3 Å more in the larger cell). It leaves out the energy to form the defect, and any trapping at others. That path is r²SCAN's, for travel within the (0 0 1) plane. A rough first look in r²SCAN tried the charges +4, +3, +2, +1 and 0. This one was taken as the lowest of those over part of the gap. It needn't be the stable one at a given Fermi level.", "in_every_method": "The structures are r²SCAN's, in fixed supercells on the host's r²SCAN lattice, and the other methods' values are at those. A method shares the doubts of those that it builds on. There is no zero-point, thermal or spin–orbit term, and the two functionals have no added dispersion term. The number of unpaired electrons is held. A charged cell has a uniform background, and no correction, which would nearly cancel in a barrier.", "check_against_measurements": "Only the two functionals were set against measurements of anything like this defect. The search can miss a lower form or path, which no later method would mend, and a measured barrier can include trapping or be along a harder direction.", "methods": [{"method": "r²SCAN", "program": "dft", "how": "Plane-wave PAW DFT, on the host's r²SCAN lattice, with the supercell fixed and all atoms free. Forms were relaxed from many starts and joined by climbing-image elastic bands, in r²SCAN at 420 eV, in 96 sites with one mean-value k-point. The search then went on from its low forms and hops in 400 sites with one mean-value k-point. In all it took 266 relaxations and 279 bands in r²SCAN. r²SCAN's barrier is from single points on the deciding structures, at 520 eV with 2×2×2 k-points. Those runs were made earlier, and aren't among the times below.", "known_error": "It missed 10 loosely measured barriers of interstitials, most in nitrides, by 0.43 eV on average (at worst 1.15 too low).", "barrier_eV": 3.0}, {"method": "HSE06", "program": "dft", "how": "r²SCAN's value, plus the change from r²SCAN to HSE06 in self-consistent single points, in 96 sites at 520 eV with one mean-value k-point.", "known_error": "With its own structures it did about as well as r²SCAN on those.", "barrier_eV": 3.02}, {"method": "RPA+ on r²SCAN's orbitals", "program": "dft", "how": "r²SCAN's value, plus the change from r²SCAN to exact exchange with random-phase correlation and a local short-range correction, evaluated once on r²SCAN's orbitals. That is for the whole cell of 96 sites at 500 eV, without the cores' correlation, at the one k-point (½, ½, 0).", "known_error": "It wasn't checked on this sort of defect, and was no nearer than r²SCAN to other guests' measured barriers. Another k-point moved its change by up to 0.24 eV in a test with a small gap, and by 0.03 or less in four others.", "barrier_eV": 3.26, "each_run_with_its_scf": ["17.4 minutes on 32 vCPUs, with 22 GiB", "15.5 minutes on 32 vCPUs, with 22 GiB"]}, {"method": "RPA+ on HSE06's orbitals", "program": "dft", "how": "HSE06's value, plus the change from HSE06 to exact exchange with random-phase correlation and a local short-range correction, evaluated once on HSE06's orbitals. That is for the whole cell of 96 sites at 500 eV, without the cores' correlation, at the one k-point (½, ½, 0).", "known_error": "It wasn't checked on this sort of defect, and was no nearer than r²SCAN to other guests' measured barriers. Other k-points moved its change by up to 0.05 eV in five hops in Si and Ge.", "barrier_eV": 3.27, "each_run_with_its_scf": ["18.3 minutes on 32 vCPUs, with 29 GiB", "17.2 minutes on 32 vCPUs, with 29 GiB"]}, {"method": "CCSD(T) embedded in RPA+", "program": "dft", "how": "The value in RPA+ on HSE06's orbitals, plus the change when coupled cluster with singles, doubles and perturbative triples replaces it for a region around the defect, in the same cell and at the same k-point. It keeps about 8 to 11 virtual natural orbitals for each occupied one, with an MP2 correction for more. The rest of the crystal stays in RPA+.", "known_error": "It wasn't checked on this sort of defect, and was no nearer than r²SCAN to other guests' measured barriers. A larger region or more virtual orbitals moved it by up to 0.03 eV in five simple closed-shell hops.", "why_null": "It wasn't run, since a region of whole shells, with all the nearest neighbours of the atoms that change, would have over about 33 occupied orbitals, the limit that was set for these machines' memory.", "barrier_eV": null}], "structures": {"about": "r²SCAN's places in the smaller cell, in Å, of the atoms near the change, at the minimum and then at the saddle, where like atoms are paired by nearness. The saddle needn't lie beside the minimum, so the arrows needn't show a single hop, and an atom's periodic image may be nearer to the guest than the place that is shown.", "unit_cell_ang": [[3.078, 0.0, 0.0], [-1.539, 2.665, 0.0], [0.0, 0.0, 10.077]], "supercell_ang": [[0.0, 0.0, 10.077], [0.0, 10.661, 0.0], [-9.233, -5.33, 0.0]], "atoms": ["Ti 0.00 0.00 0.00 → 0.72 0.82 2.50", "C 1.55 0.89 3.54 → 1.56 0.85 4.25", "Si 1.62 0.93 1.69 → 1.62 0.97 0.49", "C 3.10 1.79 1.00 → 3.15 1.83 0.92", "Si 3.09 -0.01 4.15 → 3.18 -0.06 4.23", "C 1.54 0.89 -1.53 → 1.56 0.91 -1.37", "Si 0.00 0.00 4.14 → -0.13 -0.16 4.40", "Si 1.54 2.68 4.15 → 1.58 2.74 4.23", "C 1.58 -0.91 1.03 → 1.51 -0.86 0.99", "C 0.00 1.82 1.03 → -0.09 1.83 0.84", "Si 1.54 0.89 6.64 → 1.57 0.89 6.22", "C -1.58 -0.91 1.03 → -1.57 -0.90 0.98", "Si -1.71 -0.99 -1.02 → -1.55 -0.90 -0.91", "Si 0.00 1.97 -1.03 → -0.10 1.84 -1.03", "Si 1.71 -0.99 -1.03 → 1.53 -0.98 -0.97", "C -1.54 0.89 -1.53 → -1.59 0.89 -1.53", "C 0.00 -1.78 -1.53 → -0.02 -1.81 -1.50", "Si 3.09 1.78 -0.89 → 3.22 1.86 -1.02", "C -1.54 0.89 3.54 → -1.48 0.87 3.48", "Si -1.62 0.93 1.69 → -1.64 0.88 1.53", "Si 0.00 -1.87 1.69 → -0.03 -1.77 1.63", "C 3.08 -0.01 6.04 → 3.18 -0.06 6.12", "C 1.54 2.67 6.04 → 1.55 2.76 6.11", "C 0.00 0.00 6.03 → -0.07 -0.05 6.21", "C 0.00 -1.79 3.54 → 0.00 -1.81 3.54", "C 0.00 3.56 3.52 → 0.02 3.51 3.48", "Si 0.00 3.59 1.64 → -0.01 3.59 1.58", "Si 4.63 0.88 1.63 → 4.62 0.89 1.62", "Si 3.08 3.56 1.63 → 3.07 3.57 1.62", "C 4.62 0.88 3.51 → 4.62 0.88 3.51", "C 3.08 3.55 3.51 → 3.09 3.55 3.50", "C 3.09 -1.78 3.52 → 3.08 -1.79 3.52", "Si 3.11 -1.80 1.64 → 3.08 -1.76 1.63"]}, "run_times": ["r²SCAN single point, in the DFT code, 2 runs (97 atoms): 16 to 18 s each on 16 vCPUs (AMD EPYC).", "HSE06 single point, in the DFT code, 2 runs (97 atoms): 65 to 85 s each on 16 vCPUs (AMD EPYC).", "RPA+ single point on r²SCAN's orbitals, in the DFT code, 2 runs (97 atoms): 932 to 1,043 s each on 32 vCPUs (AMD EPYC).", "RPA+ single point on HSE06's orbitals, in the DFT code, 2 runs (97 atoms): 1,032 to 1,102 s each on 32 vCPUs (AMD EPYC)."]}